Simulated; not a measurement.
{"property": "binding energies and charge levels of a defect pair", "host": "silicon", "formula": "Si", "space_group": "Fd-3m", "defect": "Au on a site of Si next to an interstitial Cr", "symbol": "Au_Si–Cr_i", "method": "The defects' values and the gaps are calculated by DFT, and not measured. The main ones are the hybrid HSE06's, with r²SCAN's beside them where those were obtained. The program is the DFT code (and for some runs version 0.2.0), a plane-wave PAW code, at 420 eV, with one mean-value k-point in each supercell. In every functional the cell is held at r²SCAN's lattice, and the host's sites and the distances between them are r²SCAN's. At each charge r²SCAN relaxed many starts in the small cell (sites, bonds made or broken, spins and random moves), and the best of those in the main cell. HSE06 then relaxed the best few at the charges that might be stable, with further starts where a carrier might settle on one atom. In the main cell the lowest states' energies add r²SCAN's change from that k-point to a 2×2×2 mesh. Charged cells have Kumagai and Oba's correction (Phys. Rev. B 89, 195205), by our own code, with the static permittivity. Band edges are the perfect crystal's in the same functional, a hybrid's from a coarse mesh plus r²SCAN's change to a fine one, and they aren't shifted to the measured gap. As a check of the size, r²SCAN's lowest structures were relaxed again in the large cell. There is no spin–orbit coupling, dispersion term or vibrational energy. Each run's spin is collinear and fixed. Open shells with no net spin were tried only on dangling bonds in a covalent crystal, or where some moments had turned over by themselves. Holes on separate anions were mostly tried only with parallel spins, so their net spin is undecided.", "known_error": "Against 60 measured levels of pairs, most of them in Si and none a deep one in an oxide, this method's HSE06 missed by 0.09 eV on average and by at most 0.42, so close levels or spins may be in the wrong order, and 14 of the 60 came out metastable or at or beyond a band's edge. Against 18 measured binding energies HSE06 missed by 0.21 eV on average and by at most 0.74, nearly always binding too strongly. Other functionals' values weren't checked against measurements. Levels in wide-gap oxides and nitrides are probably less sure, since they move with the share of exact exchange. The large cell moved about 95% of r²SCAN's levels and bindings by 0.09 eV or less, though it tends to move a layered host's further. Searching 61 defects again, with three times the random moves, found a lower state in HSE06 for 5 of them, by 0.2 to 0.5 eV, and at 7 of 183 stable charges.", "definitions": "The two parts are nearest neighbours of their kinds of site, and an interstitial lies beside its partner or on an atom beside it. A binding energy is the separate parts' energy less the pair's, so it's positive where they attract. At a fixed charge the parts share it in the cheapest way that their counted states allow, which may leave a hole (h⁺) or an electron (e⁻) to the crystal. At a given Fermi level each has its own stable charge, and electrons come and go at that level. A neutral defect is the lowest of its neutral state and its charged ones with their carriers given to the crystal, at the band's edge or self-trapped. Each charge has the lowest sites, shape and spin that were found for it, so a level may join states on unlike sites. Levels are thermodynamic. Stable charges, structures and unlabelled values are HSE06's. A level at or just beyond an edge is of a localised state, and may lie inside the real gap, above all where HSE06's is too narrow. Another functional's values are for the same charges, from its own valence band, and may lie outside its own gap. They're left out where no such state was obtained in it, or its lowest isn't counted. A state isn't counted if a carrier has over 30% of its weight spread on the far half of the atoms, so shallow, hydrogen-like levels are missing, and such a donor or acceptor shows as charged across the gap. Nor is one in which the host breaks down at an extreme charge, by joining its anions with more holes than the parts bring or by further atoms leaving their sites, though most that have a milder charge's shape do count, as do most pairs with v_O at +2. Such states weren't searched in full. A state's energy is its cell's less the perfect cell's, with its electrons exchanged at the valence band's top and no reservoir for its atoms. Its nearest atoms are in Å from its middle. An atom's moment is the spin in its share of the cell, which can be a neighbour's dangling bond's. A small v is a vacancy.", "notes_with_values_in_HSE06_unless_they_name_another_method": ["Some of these results are doubtful; see the notes after them."], "band_gap_eV": {"HSE06": 1.14, "r2SCAN": 0.77}, "binding_energies": {"at_fixed_charge": [{"reaction": "Au_Si(0) + Cr_i(+1) → Au_Si–Cr_i(+1)", "binding_eV": {"HSE06": 0.96, "r2SCAN": 1.08, "r2SCAN_in_the_large_cell": 1.08}}, {"reaction": "Au_Si(-1) + Cr_i(+1) → Au_Si–Cr_i(0)", "binding_eV": {"HSE06": 1.4, "r2SCAN": 1.47, "r2SCAN_in_the_large_cell": 1.47}}, {"reaction": "Au_Si(-1) + Cr_i(0) → Au_Si–Cr_i(-1)", "binding_eV": {"HSE06": 1.52, "r2SCAN": 1.38, "r2SCAN_in_the_large_cell": 1.36}}], "by_fermi_level_in_HSE06": [{"fermi_level": "the valence band's top", "reaction": "Au_Si(+1) + Cr_i(+1) + e⁻ → Au_Si–Cr_i(+1)", "binding_eV": {"HSE06": 0.77}}, {"fermi_level": "mid-gap", "reaction": "Au_Si(0) + Cr_i(+1) + e⁻ → Au_Si–Cr_i(0)", "binding_eV": {"HSE06": 1.29}}, {"fermi_level": "the conduction band's bottom", "reaction": "Au_Si(-1) + Cr_i(+1) + e⁻ → Au_Si–Cr_i(-1)", "binding_eV": {"HSE06": 1.52}}], "between_neutral_defects_in_HSE06": {"binding_eV": {"HSE06": 1.85}, "with_their_carriers_in_the_crystal": []}}, "stable_charges_in_HSE06": [1, 0, -1], "charge_transition_levels": [{"transition": "(+1/0)", "above_valence_band_eV": {"HSE06": 0.24, "r2SCAN": 0.12, "r2SCAN_in_the_large_cell": 0.12}, "below_conduction_band_in_HSE06_eV": 0.9}, {"transition": "(0/-1)", "above_valence_band_eV": {"HSE06": 1.02, "r2SCAN": 0.83, "r2SCAN_in_the_large_cell": 0.83}, "below_conduction_band_in_HSE06_eV": 0.12}], "parts_alone": {"Au_Si": {"stable_charges_in_HSE06": [1, 0, -1], "charge_transition_levels": [{"transition": "(+1/0)", "above_valence_band_eV": {"HSE06": 0.19, "r2SCAN": 0.08, "r2SCAN_in_the_large_cell": 0.1}, "below_conduction_band_in_HSE06_eV": 0.96}, {"transition": "(0/-1)", "above_valence_band_eV": {"HSE06": 0.68, "r2SCAN": 0.52, "r2SCAN_in_the_large_cell": 0.51}, "below_conduction_band_in_HSE06_eV": 0.46}], "levels_at_or_just_beyond_an_edge_in_HSE06": [{"transition": "(+2/+1)", "above_valence_band_eV": {"HSE06": -0.08, "r2SCAN": -0.15, "r2SCAN_in_the_large_cell": -0.1}, "below_conduction_band_in_HSE06_eV": 1.23}, {"transition": "(-1/-2)", "above_valence_band_eV": {"HSE06": 1.18, "r2SCAN": 0.94, "r2SCAN_in_the_large_cell": 0.93}, "below_conduction_band_in_HSE06_eV": -0.04}]}, "Cr_i": {"stable_charges_in_HSE06": [1], "charge_transition_levels": []}}, "states": [{"method": "HSE06, with r²SCAN's change to the finer mesh in its energy", "charge": 3, "stable_for_fermi_levels_eV": null, "net_spin_μB": 4, "structure": "One Cr lies between the sites, with 9 Si at 2.49 to 2.78 Å and 1 Au at 2.61 Å. One Au lies on a 4-fold site of Si, with 4 Si at 2.37 to 2.54 Å and 1 Cr at 2.61 Å. Those two atoms are 2.61 Å apart. Its largest moments, in μB, are 3.77 on Cr and -0.11 on Si.", "energy_eV": {"HSE06": -15890.07}, "of_which_Kumagai_Oba_correction_eV": 1.084}, {"method": "HSE06, with r²SCAN's change to the finer mesh in its energy", "charge": 2, "stable_for_fermi_levels_eV": null, "net_spin_μB": 3, "structure": "One Cr lies between the sites, with 9 Si at 2.48 to 2.79 Å and 1 Au at 2.61 Å. One Au lies on a 4-fold site of Si, with 4 Si at 2.36 to 2.51 Å and 1 Cr at 2.61 Å. Those two atoms are 2.61 Å apart. Its largest moments, in μB, are 3.72 on Cr, -0.20 on Au, -0.18 on Si and -0.17 on Si.", "energy_eV": {"HSE06": -15890.498}, "of_which_Kumagai_Oba_correction_eV": 0.571}, {"method": "HSE06, with r²SCAN's change to the finer mesh in its energy", "charge": 1, "stable_for_fermi_levels_eV": [0.0, 0.24], "net_spin_μB": 2, "structure": "One Au lies on a 4-fold site of Si, with 4 Si at 2.36 to 2.49 Å and 1 Cr at 2.59 Å. One Cr lies between the sites, with 9 Si at 2.49 to 2.77 Å and 1 Au at 2.59 Å. Those two atoms are 2.59 Å apart. Its largest moments, in μB, are 3.68 on Cr, -0.34 on Au, -0.20 on Si, -0.20 on Si, -0.20 on Si and -0.19 on Si. With opposed moments it may be a broken-symmetry stand-in, in which case the true spin state and the gaps to other spins may differ.", "energy_eV": {"HSE06": -15890.663}, "of_which_Kumagai_Oba_correction_eV": 0.201, "nearest_atoms": ["Au 0.74 -0.76 -0.74", "Cr -0.74 0.76 0.74", "Si 2.11 -2.11 -2.11", "Si 0.67 2.19 2.20", "Si -2.20 2.19 -0.67", "Si 1.98 0.77 0.78", "Si -0.79 -1.98 0.79", "Si -0.78 0.78 -1.98", "Si -2.20 -0.67 2.20", "Si -0.76 3.50 0.76", "Si -0.76 0.75 3.51", "Si -3.51 0.75 0.76"], "next_state_found": {"method": "HSE06, with r²SCAN's change to the finer mesh in its energy", "higher_by_eV": {"HSE06": 0.1}, "net_spin_μB": 4, "structure": "One Au lies on a 4-fold site of Si, with 4 Si at 2.33 to 2.51 Å and 1 Cr at 2.63 Å. One Cr lies between the sites, with 9 Si at 2.50 to 2.77 Å and 1 Au at 2.63 Å. Those two atoms are 2.63 Å apart. Its largest moments, in μB, are 3.76 on Cr and -0.10 on Si."}}, {"method": "HSE06, with r²SCAN's change to the finer mesh in its energy", "charge": 0, "stable_for_fermi_levels_eV": [0.24, 1.02], "net_spin_μB": 3, "structure": "One Au lies on a 4-fold site of Si, with 4 Si at 2.32 to 2.50 Å and 1 Cr at 2.61 Å. One Cr lies between the sites, with 9 Si at 2.51 to 2.75 Å and 1 Au at 2.61 Å. Those two atoms are 2.61 Å apart. Its largest moments, in μB, are 3.71 on Cr, -0.22 on Au, -0.15 on Si, -0.15 on Si and -0.15 on Si.", "energy_eV": {"HSE06": -15890.419}, "of_which_Kumagai_Oba_correction_eV": 0, "nearest_atoms": ["Au -0.75 -0.75 0.75", "Cr 0.75 0.75 -0.75", "Si -2.09 -2.09 2.09", "Si 0.80 -1.93 -0.80", "Si -1.93 0.80 -0.80", "Si 0.80 0.80 1.93", "Si 2.21 2.21 0.68", "Si 2.21 -0.68 -2.21", "Si -0.68 2.21 -2.21", "Si 3.50 0.76 -0.76", "Si 0.76 3.50 -0.76", "Si 0.76 0.76 -3.50"], "next_state_found": {"method": "HSE06", "higher_by_eV": {"HSE06": 0.43}, "net_spin_μB": 5, "structure": "One Au lies on a 4-fold site of Si, with 4 Si at 2.33 to 2.49 Å and 1 Cr at 2.62 Å. One Cr lies between the sites, with 9 Si at 2.47 to 2.89 Å and 1 Au at 2.62 Å. Those two atoms are 2.62 Å apart. Its largest moments, in μB, are 3.83 on Cr, 0.27 on Si and 0.10 on Si."}}, {"method": "HSE06, with r²SCAN's change to the finer mesh in its energy", "charge": -1, "stable_for_fermi_levels_eV": [1.02, 1.14], "net_spin_μB": 4, "structure": "One Au lies on a 4-fold site of Si, with 4 Si at 2.32 to 2.48 Å and 1 Cr at 2.59 Å. One Cr lies between the sites, with 9 Si at 2.48 to 2.80 Å and 1 Au at 2.59 Å. Those two atoms are 2.60 Å apart. Its largest moments, in μB, are 3.79 on Cr, -0.11 on Si, -0.10 on Au and 0.10 on Si.", "energy_eV": {"HSE06": -15889.4}, "of_which_Kumagai_Oba_correction_eV": -0.009, "nearest_atoms": ["Au 0.72 0.78 -0.74", "Cr -0.72 -0.78 0.74", "Si 2.10 2.07 -2.09", "Si -0.73 2.02 0.76", "Si -0.70 -0.80 -1.97", "Si 1.96 -0.80 0.72", "Si 0.73 -2.20 2.16", "Si -2.14 -2.20 -0.73", "Si -2.15 0.73 2.16", "Si -3.43 -0.74 0.73", "Si -0.72 -0.73 3.45", "Si -0.72 -3.49 0.72"], "next_state_found": {"method": "HSE06", "higher_by_eV": {"HSE06": 0.4}, "net_spin_μB": 6, "structure": "One Au lies on a 4-fold site of Si, with 4 Si at 2.34 to 2.46 Å and 1 Cr at 2.63 Å. One Cr lies between the sites, with 9 Si at 2.46 to 2.86 Å and 1 Au at 2.63 Å. Those two atoms are 2.63 Å apart. Its largest moments, in μB, are 3.94 on Cr, 0.28 on Si, 0.21 on Au, 0.12 on Si, 0.11 on Si and 0.11 on Si."}}, {"method": "HSE06, with r²SCAN's change to the finer mesh in its energy", "charge": -2, "stable_for_fermi_levels_eV": null, "net_spin_μB": 5, "structure": "One Au lies on a 4-fold site of Si, with 4 Si at 2.32 to 2.42 Å and 1 Cr at 2.60 Å. One Cr lies between the sites, with 9 Si at 2.48 to 2.78 Å and 1 Au at 2.60 Å. Those two atoms are 2.60 Å apart. Its largest moments, in μB, are 3.87 on Cr, 0.11 on Si, 0.11 on Si and 0.11 on Si.", "energy_eV": {"HSE06": -15888.022}, "of_which_Kumagai_Oba_correction_eV": 0.177}], "search": {"charges_tried": [-4, -3, -2, -1, 0, 1, 2, 3, 4], "r2SCAN_relaxations_in_the_small_cell": 510, "r2SCAN_relaxations_in_the_main_cell": 48, "HSE06_relaxations": 14}, "host_crystal": {"lattice": "relaxed in r²SCAN", "primitive_cell_Å": ["0.0000 2.7221 -2.7221", "-2.7221 -2.7221 0.0000", "0.0000 2.7221 2.7221"], "atoms_Å": ["Si -2.0415 0.6805 -2.0416", "Si -0.6805 2.0416 2.0416"], "static_permittivity_in_r2SCAN_xx_yy_zz": [11.7, 11.7, 11.7], "supercells": {"small": {"atoms": 64, "nearest_image_Å": 10.9}, "main": {"atoms": 216, "nearest_image_Å": 16.3, "matrix": [[-3, -6, -3], [-3, 0, 3], [-3, 0, -3]], "k_point": [0.23, -0.23, -0.25]}, "large": {"atoms": 512, "nearest_image_Å": 21.8}}}, "notes_on_the_results": {"notes_with_values_in_HSE06_unless_they_name_another_method": ["Au_Si(+1) has another spin within 0.1 eV, so its spin is undecided.", "Au_Si(0) has another spin within 0.1 eV, so its spin is undecided.", "Au_Si(-1) has another spin within 0.1 eV, so its spin is undecided."]}, "run_times": ["search of many r²SCAN relaxations, four at a time, in the small cell, 14 runs (64 to 65 atoms): 636 to 2,124 s each on 16 vCPUs (AMD EPYC).", "r²SCAN relaxation, in the main cell, 49 runs: 70 to 3,020 s each on 8 vCPUs (AMD EPYC).", "HSE06 band edges, in the primitive cell (2 atoms): 7 s on 32 vCPUs (AMD EPYC).", "r²SCAN band edges, in the primitive cell, 2 runs (2 atoms): 6 to 14 s each on 32 vCPUs (AMD EPYC).", "HSE06 relaxation, in the main cell, 15 runs: 7 to 51 s each on one H100.", "r²SCAN single point, in the main cell on 2×2×2 k-points, 24 runs: 87 to 344 s each on 16 vCPUs (AMD EPYC).", "r²SCAN single point, in the main cell, 10 runs: 136 to 167 s each on 8 vCPUs (AMD EPYC).", "r²SCAN relaxation, in the large cell: 113 s on 32 vCPUs (AMD EPYC).", "r²SCAN relaxation, in the large cell, 5 runs: 16 to 20 s each on one H100."]}